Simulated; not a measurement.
{"formula": "MgZr3N4", "space_group": "I4/mmm", "property": "relaxed structure and formation energy", "method": {"name": "r²SCAN", "program": "dft", "known_error": "On compounds other than oxides and halides in our tests, it missed measured formation enthalpies by 0.06 eV per atom and volumes by 1.6% on average. Its competing phases and elements may have used any of our builds. Put on one zero, their energies agreed within 0.13 meV per atom in nine of ten, but about one magnetic run in fifty ended in another state."}, "notes": ["A learned potential took the relaxation's first steps, and DFT finished it. No distortion of lower symmetry was looked for, except any that an order of spins or orbitals brings, so the crystal may be unstable against one.", "The hull is built from a list of measured and predicted phases of these elements, in the same method. Most of those were relaxed by a learned potential and then loosely by DFT, which in a few left the potential's cell as it was.", "In our tests the cohesive energies of 22 transition metals missed by 0.4 eV per atom on average, and a compound carries its elements' errors in proportion.", "The states at the Fermi level are averaged over about 0.1 eV.", "A label such as Zr1 counts that element's sites, in the structure's order.", "The formation energy is relative to hcp Mg, ω-Zr (lower in r²SCAN than its usual form) and N₂ molecules."], "structure": {"cell": {"a": 4.53, "c": 9.102}, "sites": [["Mg", "2a", 0, 0, 0], ["Zr", "2b", 0, 0, 0.5], ["Zr", "4d", 0, 0.5, 0.25], ["N", "4c", 0, 0.5, 0], ["N", "4e", 0, 0, 0.2465]], "relaxed_in": "r²SCAN", "before_relaxation": {"source": "a calculated one from the Alexandria database", "space_group": "I4/mmm", "cell": {"a": 4.564, "c": 9.156}, "sites": [["Mg", "2a", 0, 0, 0], ["Zr", "2b", 0, 0, 0.5], ["Zr", "4d", 0, 0.5, 0.25], ["N", "4c", 0, 0.5, 0], ["N", "4e", 0, 0, 0.2469]]}}, "values": {"formation_energy_eV_per_atom": -1.799, "energy_above_hull_meV_per_atom": 14, "cohesive_energy_eV_per_atom": 6.54, "band_gap_eV": 0.0, "states_at_fermi_level_per_eV_per_atom": 0.22, "unenhanced_sommerfeld_coefficient_mJ_per_K2_per_mol_of_atoms": 0.53, "density_g_per_cm3": 6.3, "volume_Å3_per_atom": 11.67, "magnetic_order": "none", "dimensions_of_bonding": 3, "is_polar": false, "nearest_neighbours_Å": {"Mg–N": 2.24, "Zr–N": 2.26}, "neighbours": {"Mg": "6 N (2 at 2.24 and 4 at 2.26 Å) [MgN₆ octahedron]", "Zr1": "6 N (4 at 2.26 and 2 at 2.31 Å), 4 Mg at 3.20 Å and 8 Zr at 3.21 Å [ZrN₆ octahedron]", "Zr2": "6 N (4 at 2.27 and 2 at 2.28 Å), 8 Zr (4 at 3.20 and 4 at 3.21 Å) and 4 Mg at 3.21 Å [ZrN₆ octahedron]", "N1": "2 Mg at 2.26 Å and 4 Zr (2 at 2.26 and 2 at 2.28 Å)", "N2": "1 Mg at 2.24 Å and 5 Zr (4 at 2.27 and 1 at 2.31 Å)"}, "lowest_mixture_of_other_formulas": [{"formula": "MgZr4N5", "space_group": "I4/m", "share_of_atoms": 0.625, "formation_energy_eV_per_atom": -1.827, "structure_is_from": "OQMD"}, {"formula": "MgZr2N3", "space_group": "Pnma", "share_of_atoms": 0.375, "formation_energy_eV_per_atom": -1.739, "structure_is_from": "Alexandria"}], "energy_above_that_mixture_meV_per_atom": -4}, "notes_on_the_results": {"notes": ["Through its 6 N, Mg shares edges with 12 Zr, and corners with 4 Mg (Mg–N–Mg 180°) and 2 Zr. Through its 6 N, Zr1 shares edges with 4 Mg and 8 Zr, and corners with 2 Mg and 4 Zr (Zr–N–Zr 180°). Through its 6 N, Zr2 shares edges with 4 Mg and 8 Zr, and corners with 6 Zr (Zr–N–Zr 178 to 180°).", "The crystal lies 14 meV per atom above another structure of this formula, one from our own calculations in space group Pm-3m. That structure has a formation energy of −1.813 eV per atom and 11.7 Å³ per atom, and is listed with 8 atoms in its primitive cell. On its own mesh of k-points, that structure's gap is zero in r²SCAN.", "The relaxed crystal is itself among the listed phases, one from Alexandria.", "No lower state came from starting with parallel spins."]}, "run_times": {"relaxation_and_ground_state": ["The learned potential PET-MAD, first guess at the structure, which DFT may not use (8 atoms): 14 s on 4 vCPUs (Intel Xeon).", "r²SCAN single point, 5 runs (8 atoms): from 6 s (400 k-points, light settings) to 21 s (400 k-points, spin-polarised, light settings) on 4 vCPUs, summing to 55 s.", "r²SCAN relaxation, 2 runs (8 atoms, 4 steps): 6 s (400 k-points) and 16 s (972 k-points) on 4 vCPUs (Intel Xeon 6975P-C).", "r²SCAN single point with band energies (8 atoms, 432 k-points, bands at 194 k-points): 8 s on 4 vCPUs (AMD EPYC).", "Together these used 6.6 vCPU-minutes."]}}